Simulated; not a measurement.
{"material": "ZrRu₂ on CdSe(0001)", "family": "metallic compounds on III–V and II–VI semiconductors", "design": {"semiconductor": "CdSe", "face": "(0001)", "contact": "ZrRu2"}, "name": "ZrRu₂ on CdSe(0001)", "semiconductor": "CdSe", "semiconductor_face": "(0001)", "contact": "ZrRu2", "contact_structure": "relaxed from COD 1539261", "contact_space_group": "P6_3/mmc", "spin": "none, so any magnetic order is left out", "terminating_element": null, "segregated_element": null, "method": "Periodic cells of alternating semiconductor and contact, each with two interfaces and its own orientation of the contact, which takes the strain. The learned potential PET-MAD chose each cell's endings and arrangement. Our DFT code then relaxed all but the semiconductor's middle in r²SCAN (PAW, 480 eV). A barrier joins r²SCAN's Fermi level to the bulk's HSE06 band edges through the electrostatic potential in that middle, with spin–orbit coupling in the valence edge. It is the named face's, and the interface energy is the mean of that face's and the opposite one's. The interface energy is against the bulk semiconductor and the strained contact, whose strain energy is the learned potential's, at the chemical potentials given, which are in the middle of any range that is left free, and against the pure element for any added atoms. That with no reservoir has each cell at the potentials that favour it least, of those that the two crystals allow. A relaxation has settled once its forces are under 0.12 eV/Å and the next step promises under 0.03 eV, or once they are under 0.35 eV/Å and two steps have gained under 0.03 eV.", "check_against_measurements": {"summary": "This method failed its comparison with measurements on such contacts. Against 47 published barriers of cleanly laid contacts on III–V crystals, nearly all pure metals and two on an antimony-covered face, it was 0.30 eV off (root mean square), and 0.19 eV too low on average. The difference between two contacts on one crystal was 0.22 eV off, which is worse than the 0.17 eV of predicting none, though the difference between two semiconductors under one metal did beat that. These compounds, the ordered alloys and interface energies are unchecked. So these values are this method's, and aren't known to be a real contact's.", "properties": {}}, "notes": ["with one cell, the barrier is that of the arrangement found, and another search could give a different one", "on this polar face the barrier is rough, as the potential's slope in the semiconductor's middle is followed in a straight line to the face", "every interface is clean and at 0 K; the search lets the outer 3 to 4 Å of each crystal mix, which for a reactive metal can take up most or all of the contact, as that may be only 11 Å thick", "the search is short and can miss the lowest arrangement, and the barriers have no image lowering or band bending", "the k-mesh is shifted to leave out the zone's centre, so states at a band's very edge aren't sampled; a negative barrier means that the Fermi level lies in the band, and its size is rough", "VASP supplied the band edges' small steps from the k-mesh to the true extrema, and the spin–orbit shift", "the search could add or remove outer atoms, so the element that meets the contact needn't be the one that usually ends this face", "the comparison with measurements above has no II–VI crystal; in a separate one, electron barriers on ZnS, ZnTe and CdTe were nearly 0.4 eV too low"], "caution": "Some of these results are doubtful; see the notes after them.", "electron_barrier_eV": -0.47, "hole_barrier_eV": 1.88, "hse06_band_gap_eV": 1.41, "interface_energy_J_per_m2": 0.2, "interface_energy_with_no_reservoir_J_per_m2": 1.23, "values_are": "means over the cells", "cells_without_a_result": 0, "barrier_standard_error_eV": 0.14, "barrier_standard_error_is": "from the 0.14 eV by which such a contact's cells usually scatter", "chemical_potentials_against_the_elements_eV": {"Cd": -0.76, "Se": -0.76, "Zr": -0.61, "Ru": -0.3}, "cells": [{"contact_face": "(0001)", "contact_strains_percent": [-2.4, -2.4], "area_angstrom2": 65.4, "formula": "Cd27Ru39Se32Zr27", "electron_barrier_eV": -0.47, "hole_barrier_eV": 1.88, "interface_energy_J_per_m2": 0.2, "rough_electron_barrier_at_the_opposite_face_eV": -0.17, "depth_of_the_deepest_atom_whose_bonding_differs_from_the_bulks_angstrom": 4.5, "k_mesh": [4, 4, 1], "largest_force_eV_per_angstrom": 0.1, "relaxation_settled": true, "thickest_mixed_layer_angstrom": 0.8, "contact_atoms": 66, "contact_atoms_over_3.6_angstrom_from_the_semiconductors": 45, "structure_from_the_learned_potential": {"lattice_angstrom": [[8.692, 0.0, 0.0], [-4.346, 7.528, 0.0], [-3.972, 2.157, 41.724]], "species": ["Ru", "Ru", "Ru", "Ru", "Ru", "Ru", "Ru", "Ru", "Ru", "Zr", "Zr", "Zr", "Ru", "Ru", "Ru", "Zr", "Zr", "Zr", "Se", "Se", "Se", "Se", "Zr", "Cd", "Cd", "Cd", "Se", "Se", "Se", "Se", "Cd", "Cd", "Cd", "Cd", "Se", "Se", "Se", "Se", "Cd", "Cd", "Cd", "Cd", "Se", "Se", "Se", "Se", "Cd", "Cd", "Cd", "Cd", "Se", "Se", "Se", "Se", "Cd", "Cd", "Cd", "Cd", "Se", "Se", "Se", "Se", "Cd", "Cd", "Cd", "Cd", "Se", "Se", "Se", "Se", "Cd", "Cd", "Cd", "Cd", "Se", "Zr", "Zr", "Se", "Se", "Se", "Zr", "Zr", "Zr", "Ru", "Ru", "Ru", "Zr", "Zr", "Zr", "Ru", "Ru", "Ru", "Ru", "Ru", "Ru", "Ru", "Ru", "Ru", "Zr", "Zr", "Zr", "Ru", "Ru", "Ru", "Zr", "Zr", "Zr", "Ru", "Ru", "Ru", "Ru", "Ru", "Ru", "Ru", "Ru", "Ru", "Zr", "Zr", "Zr", "Ru", "Ru", "Ru", "Zr", "Zr", "Zr"], "cartesian_positions_angstrom": [[5.421, 3.031, -16.862], [3.241, 6.774, -16.87], [5.44, 0.502, -16.824], [1.074, 5.537, -16.822], [1.096, 0.513, -16.812], [5.427, 5.501, -16.823], [3.219, 1.749, -16.832], [-1.118, 4.262, -16.709], [1.076, 2.999, -16.713], [7.604, 1.773, -15.333], [3.241, 4.211, -15.347], [-1.102, 6.818, -15.305], [4.656, 6.78, -14.622], [4.608, 1.688, -14.562], [0.365, 4.32, -14.553], [1.883, 6.764, -14.318], [6.068, 4.205, -14.168], [1.715, 1.745, -13.994], [6.433, 1.513, -12.805], [3.736, 3.345, -12.792], [-2.273, 6.495, -12.807], [0.997, 5.611, -12.156], [4.091, 0.509, -12.086], [3.758, 6.736, -11.919], [-0.428, 3.325, -12.038], [1.742, 2.04, -10.921], [-2.039, 3.846, -9.625], [4.264, 7.46, -9.404], [4.253, 0.223, -9.357], [2.183, 3.763, -8.971], [2.023, 6.366, -8.406], [4.552, 2.719, -8.385], [-2.186, 6.239, -8.432], [-0.141, 2.532, -8.345], [2.173, 6.273, -5.757], [4.346, 2.509, -5.757], [-2.173, 6.273, -5.757], [0.0, 2.509, -5.757], [0.0, 0.0, -4.877], [6.519, 3.764, -4.877], [0.0, 7.528, -4.877], [2.173, 3.764, -4.877], [0.0, 0.0, -2.212], [6.519, 3.764, -2.212], [0.0, 7.528, -2.212], [2.173, 3.764, -2.212], [2.173, 6.273, -1.332], [4.346, 2.509, -1.332], [-2.173, 6.273, -1.332], [0.0, 2.509, -1.332], [2.173, 6.273, 1.332], [4.346, 2.509, 1.332], [-2.173, 6.273, 1.332], [0.0, 2.509, 1.332], [0.0, 0.0, 2.212], [6.519, 3.764, 2.212], [0.0, 7.528, 2.212], [2.173, 3.764, 2.212], [0.0, 0.0, 4.877], [6.519, 3.764, 4.877], [0.0, 7.528, 4.877], [2.173, 3.764, 4.877], [2.173, 6.273, 5.757], [4.346, 2.509, 5.757], [-2.173, 6.273, 5.757], [0.0, 2.509, 5.757], [2.183, 6.423, 8.438], [4.423, 2.611, 8.552], [-2.214, 6.128, 8.362], [-0.083, 2.718, 8.506], [4.438, 7.661, 9.008], [-0.122, 7.542, 9.055], [2.202, 4.033, 9.55], [-2.202, 3.897, 9.864], [2.072, 0.755, 11.1], [0.283, 2.769, 11.45], [4.044, 2.586, 11.455], [6.646, 1.19, 11.93], [4.215, 5.219, 12.008], [-0.011, 5.438, 12.06], [-2.215, 3.979, 13.154], [2.174, 6.415, 13.43], [2.152, 1.273, 13.667], [0.816, 3.767, 13.863], [4.965, 1.508, 13.876], [-3.586, 6.412, 14.015], [-0.791, 1.468, 14.554], [3.648, 3.898, 14.588], [-0.705, 6.325, 14.625], [-0.739, 3.889, 16.022], [3.593, 6.419, 16.122], [5.801, 0.124, 16.072], [5.797, 2.68, 16.11], [-2.881, 5.141, 16.171], [3.609, 1.374, 16.141], [1.465, 5.179, 16.159], [1.469, 2.639, 16.162], [1.439, 0.161, 16.201], [-0.741, 1.396, 17.707], [3.613, 3.892, 17.738], [-0.727, 6.408, 17.736], [0.685, 3.897, 18.318], [-3.641, 6.394, 18.359], [5.072, 1.389, 18.317], [-2.178, 3.902, 18.927], [2.164, 6.41, 18.924], [2.155, 1.379, 18.957], [6.539, 1.386, 20.496], [2.184, 3.898, 20.49], [-2.163, 6.403, 20.542], [-0.031, 0.153, 20.56], [4.326, 2.667, 20.507], [-0.028, 5.176, 20.522], [-0.032, 2.61, 20.516], [4.31, 5.119, 20.539], [4.319, 0.104, 20.518], [-2.176, 3.888, 22.108], [2.145, 6.404, 22.11], [2.167, 1.411, 22.101], [0.704, 3.893, 22.701], [-3.637, 6.387, 22.738], [5.079, 1.4, 22.693], [-0.724, 1.366, 23.307], [3.629, 3.922, 23.299], [-0.76, 6.419, 23.291]]}, "structure_relaxed_in_r2scan": {"lattice_angstrom": [[8.692, 0.0, 0.0], [-4.346, 7.528, 0.0], [-3.974, 2.123, 41.823]], "species": ["Ru", "Ru", "Ru", "Ru", "Ru", "Ru", "Ru", "Ru", "Ru", "Zr", "Zr", "Zr", "Ru", "Ru", "Ru", "Zr", "Zr", "Zr", "Se", "Se", "Se", "Se", "Zr", "Cd", "Cd", "Cd", "Se", "Se", "Se", "Se", "Cd", "Cd", "Cd", "Cd", "Se", "Se", "Se", "Se", "Cd", "Cd", "Cd", "Cd", "Se", "Se", "Se", "Se", "Cd", "Cd", "Cd", "Cd", "Se", "Se", "Se", "Se", "Cd", "Cd", "Cd", "Cd", "Se", "Se", "Se", "Se", "Cd", "Cd", "Cd", "Cd", "Se", "Se", "Se", "Se", "Cd", "Cd", "Cd", "Cd", "Se", "Zr", "Zr", "Se", "Se", "Se", "Zr", "Zr", "Zr", "Ru", "Ru", "Ru", "Zr", "Zr", "Zr", "Ru", "Ru", "Ru", "Ru", "Ru", "Ru", "Ru", "Ru", "Ru", "Zr", "Zr", "Zr", "Ru", "Ru", "Ru", "Zr", "Zr", "Zr", "Ru", "Ru", "Ru", "Ru", "Ru", "Ru", "Ru", "Ru", "Ru", "Zr", "Zr", "Zr", "Ru", "Ru", "Ru", "Zr", "Zr", "Zr"], "cartesian_positions_angstrom": [[5.429, 3.062, -16.879], [3.243, 6.767, -16.892], [5.45, 0.502, -16.925], [1.097, 5.57, -16.924], [1.084, 0.544, -16.91], [5.448, 5.509, -16.947], [3.21, 1.729, -16.913], [-1.106, 4.252, -16.8], [1.106, 3.016, -16.782], [7.678, 1.787, -15.395], [3.246, 4.164, -15.367], [-1.102, 6.802, -15.38], [4.728, 6.758, -14.682], [4.603, 1.636, -14.699], [0.408, 4.385, -14.672], [1.89, 6.769, -14.372], [6.088, 4.179, -14.195], [1.696, 1.582, -13.838], [6.442, 1.623, -12.901], [3.707, 3.247, -12.864], [-2.126, 6.42, -12.833], [1.126, 5.772, -12.071], [4.113, 0.572, -12.07], [3.847, 6.839, -12.0], [-0.265, 3.427, -12.171], [1.579, 1.84, -10.875], [-2.084, 3.836, -9.586], [4.23, 7.445, -9.358], [4.193, 0.234, -9.318], [2.152, 3.752, -9.023], [1.954, 6.328, -8.439], [4.504, 2.746, -8.392], [-2.226, 6.213, -8.437], [-0.166, 2.563, -8.351], [2.173, 6.273, -5.757], [4.346, 2.509, -5.757], [-2.173, 6.273, -5.757], [0.0, 2.509, -5.757], [0.0, 0.0, -4.877], [6.519, 3.764, -4.877], [0.0, 7.528, -4.877], [2.173, 3.764, -4.877], [0.0, 0.0, -2.212], [6.519, 3.764, -2.212], [0.0, 7.528, -2.212], [2.173, 3.764, -2.212], [2.173, 6.273, -1.332], [4.346, 2.509, -1.332], [-2.173, 6.273, -1.332], [0.0, 2.509, -1.332], [2.173, 6.273, 1.332], [4.346, 2.509, 1.332], [-2.173, 6.273, 1.332], [0.0, 2.509, 1.332], [0.0, 0.0, 2.212], [6.519, 3.764, 2.212], [0.0, 7.528, 2.212], [2.173, 3.764, 2.212], [0.0, 0.0, 4.877], [6.519, 3.764, 4.877], [0.0, 7.528, 4.877], [2.173, 3.764, 4.877], [2.173, 6.273, 5.757], [4.346, 2.509, 5.757], [-2.173, 6.273, 5.757], [0.0, 2.509, 5.757], [2.184, 6.483, 8.41], [4.38, 2.605, 8.482], [-2.238, 6.117, 8.342], [-0.088, 2.747, 8.464], [4.463, 7.708, 9.014], [-0.163, 7.562, 9.003], [2.223, 4.11, 9.58], [-2.244, 3.818, 9.842], [2.081, 0.747, 11.109], [0.309, 2.798, 11.408], [4.022, 2.655, 11.47], [6.645, 1.19, 11.956], [4.257, 5.304, 12.023], [-0.039, 5.419, 12.061], [-2.209, 3.983, 13.052], [2.155, 6.396, 13.417], [2.16, 1.252, 13.685], [0.858, 3.764, 13.881], [4.927, 1.553, 13.885], [-3.595, 6.418, 14.111], [-0.817, 1.442, 14.534], [3.684, 3.931, 14.595], [-0.709, 6.274, 14.62], [-0.734, 3.834, 16.007], [3.597, 6.439, 16.168], [5.798, 0.104, 16.025], [5.79, 2.696, 16.154], [-2.828, 5.146, 16.212], [3.609, 1.4, 16.156], [1.465, 5.182, 16.203], [1.489, 2.623, 16.157], [1.464, 0.164, 16.282], [-0.759, 1.394, 17.687], [3.614, 3.912, 17.742], [-0.709, 6.38, 17.731], [0.697, 3.856, 18.33], [-3.646, 6.384, 18.395], [5.059, 1.36, 18.325], [-2.169, 3.882, 18.96], [2.168, 6.413, 18.969], [2.147, 1.361, 18.991], [6.539, 1.361, 20.526], [2.188, 3.877, 20.507], [-2.162, 6.37, 20.569], [-0.041, 0.143, 20.587], [4.32, 2.659, 20.508], [-0.039, 5.171, 20.53], [-0.034, 2.595, 20.552], [4.303, 5.097, 20.568], [4.302, 0.088, 20.543], [-2.188, 3.87, 22.09], [2.146, 6.373, 22.109], [2.162, 1.377, 22.101], [0.722, 3.879, 22.731], [-3.632, 6.378, 22.766], [5.043, 1.384, 22.725], [-0.739, 1.361, 23.338], [3.624, 3.898, 23.348], [-0.74, 6.378, 23.356]]}}], "notes_on_the_results": {"notes": ["in cell 1 the two interfaces together are rich in the semiconductor's anions, as the search could choose among a face's endings and add atoms; a real contact with fewer to draw on could have another barrier", "at electron barriers under 0.16 eV the Fermi level is inside r²SCAN's own conduction band, whose electrons may hold the barrier up", "the search could add or remove atoms at the chemical potentials given, as if from a reservoir, and the interface energy includes what that gained; had the two crystals been their only source, with pure elements left over, the same cells would give 1.23 J/m², or less if those elements reacted in turn", "the calculated gap is 0.2 to 0.4 eV narrower than the measured one"]}, "run_times": ["structure search with the learned potential PET-MAD (125 atoms): 823 s on 16 vCPUs (AMD EPYC).", "r²SCAN relaxation in our DFT code (125 atoms): 382 s on 16 vCPUs (Intel Xeon).", "r²SCAN single point in our DFT code (125 atoms): 1,778 s on 16 vCPUs (AMD EPYC)."]}